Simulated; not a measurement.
{"formula": "Cu3O2(PO4)", "space_group": "Cmc2_1", "property": "Bader charges", "method": {"name": "r²SCAN, with Bader's analysis of the density", "program": "our DFT code", "known_error": "In our tests on over 100 crystals, our DFT code's and VASP's mean charges of an element differed by 0.01 e in the median, and by about 0.3 e at most, in perchlorates, where our DFT code's match a calculation with all the electrons."}, "notes": ["Sites are numbered by element in the order of the structure's list, and are given only where an element's atoms differ by 0.05 e or more.", "A Bader charge is not an oxidation state: in a salt it's usually smaller, and in an alloy it also counts how the atoms share the space.", "Our own script averages the atoms' charges, and gives any maximum of the density on a bond between two like atoms of a non-metal or metalloid to those atoms.", "The remaining notes are on the crystal's structure and ground state.", "r²SCAN can choose the wrong magnetic order, or give one to a crystal that really has none."], "caution": "The crystal's structure or ground state is in some doubt; see the notes after the results.", "values": {"mean_charges_e": {"Cu": 1.3, "P": 3.85, "O": -1.29}, "charges_of_unlike_sites_e": {"O1": -1.46, "O2": -1.42, "O3": -1.47, "O4": -0.96}, "mean_basin_volumes_Å3": {"Cu": 10.3, "P": 2.9, "O": 13.6}}, "structure": {"cell": {"a": 7.934, "b": 11.407, "c": 5.094}, "sites": [["Cu", "4a", 0, 0.012, 0], ["Cu", "8b", 0.1871, 0.3755, 0.1061], ["P", "4a", 0, 0.3013, 0.5557], ["O", "4a", 0, 0.3293, 0.8549], ["O", "4a", 0, 0.4138, 0.3742], ["O", "8b", 0.1594, 0.2364, 0.4715], ["O", "8b", 0.1604, 0.0139, 0.7471]], "relaxed_in": "r²SCAN", "starting_structure": "a calculated one from the Alexandria database"}, "ground_state": {"method": "r²SCAN", "program": "our DFT code", "energy_above_hull_meV_per_atom": 72, "magnetic_order": "antiferromagnetic"}, "notes_on_the_results": {"notes": ["The remaining notes are on the crystal's structure and ground state.", "Without a U, the gap in r²SCAN of a compound with moments on an open d shell can be several times too narrow."]}, "run_times": {"this_property": ["Our DFT code, r²SCAN single point with Bader charges (40 atoms, 96 k-points, spin-polarised): 73 s on 16 vCPUs (AMD EPYC)."]}}